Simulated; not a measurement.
{"formula": "Ca3Te2Se", "space_group": "Immm", "property": "Seebeck coefficient against doping and temperature", "of": {"carriers": "holes"}, "method": {"name": "Boltzmann equation at a constant relaxation time, on HSE06's bands with spin–orbit coupling, as our own script fitted them to its levels and r²SCAN's", "program": "The DFT code and BoltzTraP2 26.3.1", "known_error": "In our only tests with gaps over 1 eV in r²SCAN, on three oxides and TiCoSb, whose gaps reach 2.2 eV, it fell short of all 14 measured coefficients, typically by a third."}, "notes": ["BoltzTraP2 interpolated the bands from 309 k-points that symmetry leaves distinct, and misses further points near the edges by about 1 meV.", "Each mass is that of one parabolic band with as many holes and the same conductivity or Seebeck coefficient.", "The values without an axis are for grains of all orientations side by side.", "While one sign of carrier conducts, the coefficient depends on how the relaxation time changes with energy, and not on its length. The second set of values has scattering in proportion to the density of states, which in doped crystals missed measurements by more, nearly always falling short, and sometimes had the wrong sign.", "Doping only moves the Fermi level in the static crystal's bands, which is crude at 10²¹ per cm³. Phonon drag and polarons are left out, and whether the crystal can be so doped or so heated isn't calculated.", "The remaining notes are on the crystal's structure and ground state.", "The gap in r²SCAN+rVV10 is typically 20 to 30% too narrow, by our tests.", "With spin–orbit coupling a gap in r²SCAN+rVV10 is usually too narrow, so it needn't be nearer the real one than the gap without."], "values": {"net_doping_per_cm3": [1e+18, 1e+19, 1e+20, 1e+21], "seebeck_coefficient_microvolt_per_K": {"300 K": [378, 194, 82, 26], "600 K": [498, 306, 150, 51], "900 K": [574, 379, 202, 75]}, "seebeck_coefficient_with_scattering_by_density_of_states_microvolt_per_K": {"300 K": [310, 129, 28, 4], "600 K": [411, 219, 72, 10], "900 K": [479, 284, 115, 18]}, "seebeck_coefficient_by_axis_microvolt_per_K": {"a": {"300 K": [374, 189, 68, 26], "600 K": [484, 291, 134, 52], "900 K": [558, 362, 188, 78]}, "b": {"300 K": [378, 196, 92, 27], "600 K": [510, 318, 162, 54], "900 K": [588, 392, 214, 78]}, "c": {"300 K": [385, 203, 96, 25], "600 K": [517, 325, 164, 47], "900 K": [590, 394, 212, 67]}}, "conductivity_over_relaxation_time_1e18_per_ohm_m_s": {"300 K": [0.067, 0.64, 5.0, 36], "600 K": [0.055, 0.54, 4.8, 35], "900 K": [0.049, 0.48, 4.5, 33]}, "conductivity_over_relaxation_time_by_axis_1e18_per_ohm_m_s": {"a": {"300 K": [0.11, 1.0, 7.2, 42], "600 K": [0.084, 0.82, 6.6, 41], "900 K": [0.069, 0.67, 5.9, 40]}, "b": {"300 K": [0.049, 0.46, 3.9, 33], "600 K": [0.043, 0.42, 4.0, 33], "900 K": [0.04, 0.4, 3.8, 31]}, "c": {"300 K": [0.043, 0.41, 3.8, 31], "600 K": [0.039, 0.39, 3.8, 30], "900 K": [0.038, 0.38, 3.7, 28]}}, "fermi_level_below_the_valence_band_top_eV": {"300 K": [-0.05, 0.02, 0.15, 0.46], "600 K": [-0.16, -0.04, 0.12, 0.45], "900 K": [-0.31, -0.12, 0.08, 0.43]}, "conductivity_mass_in_electron_masses": {"300 K": [0.42, 0.44, 0.56, 0.79], "600 K": [0.51, 0.52, 0.59, 0.81], "900 K": [0.58, 0.58, 0.63, 0.85]}, "seebeck_mass_in_electron_masses": {"300 K": [0.41, 0.42, 0.61, 0.86], "600 K": [0.52, 0.53, 0.65, 0.86], "900 K": [0.62, 0.63, 0.7, 0.86]}, "highest_power_factor_over_relaxation_time_1e10_W_per_m_K2_s": {"300 K": 3.6, "600 K": 12, "900 K": 22}, "doping_at_that_power_factor_per_cm3": {"300 K": 2e+20, "600 K": 3e+20, "900 K": 4e+20}, "seebeck_coefficient_at_that_power_factor_microvolt_per_K": {"300 K": 65, "600 K": 104, "900 K": 125}, "with_a_coefficient_of_at_least_100_microvolt_per_K": {"highest_power_factor_over_relaxation_time_1e10_W_per_m_K2_s": {"300 K": 2.9}, "doping_at_that_power_factor_per_cm3": {"300 K": 5e+19}, "seebeck_coefficient_at_that_power_factor_microvolt_per_K": {"300 K": 100}}, "gap_of_these_bands_eV": 2.1}, "structure": {"cell": {"a": 4.372, "b": 6.224, "c": 13.181}, "sites": [["Ca", "2a", 0, 0, 0], ["Ca", "4i", 0, 0, 0.345], ["Te", "4j", 0.5, 0, 0.1692], ["Se", "2d", 0.5, 0, 0.5]], "relaxed_in": "r²SCAN+rVV10", "starting_structure": "a calculated one from the Alexandria database"}, "ground_state": {"method": "r²SCAN+rVV10", "program": "dft", "energy_above_hull_meV_per_atom": 23, "magnetic_order": "none"}, "notes_on_the_results": {"notes": ["The bands are r²SCAN's, corrected by a fit to HSE06's own levels at 48 k-points. Near the edges the fit misses a point that is left out of it by about 2 meV, on average.", "The bands have a gap of 2.10 eV, against a gap of 1.73 eV in r²SCAN with spin–orbit coupling.", "Within 0.3 eV of their top, the valence bands have maxima at Γ (one valley) and at Γ (one valley, 0.14 eV lower).", "The highest power factor is sought among the dopings of 10¹⁷ to 10²¹ per cm³ that give the coefficient the carriers' own sign, and leave the Fermi level within 0.5 eV of the gap. At 300 K its coefficient is under 100 μV/K in size, so the carriers' own conduction of heat would leave a poor thermoelectric."]}, "run_times": {"this_property": ["r²SCAN single point, 2 runs (6 atoms): 6 s (48 k-points) and 9 s (192 k-points) on 4 vCPUs (AMD EPYC).", "r²SCAN single point with band energies, 2 runs (6 atoms, 48 k-points): 7 s (bands at 24 k-points) and 15 s (bands at 78 k-points) on 4 vCPUs (AMD EPYC).", "r²SCAN+SOC single point with band energies, 4 runs (6 atoms, 48 k-points): from 12 s (bands at 42 k-points) to 22 s (bands at 124 k-points) on 16 vCPUs, summing to 69 s.", "r²SCAN+SOC single point with band energies, 2 runs (6 atoms, 48 k-points): 9 s (bands at 11 k-points) and 11 s (bands at 4 k-points) on 4 vCPUs (AMD EPYC).", "Gaussian-process model of a hybrid's correction to the bands, 3 runs: 1 s each on 4 vCPUs (AMD EPYC), summing to 3 s.", "HSE06+SOC single point with band energies, 2 runs (6 atoms, 32 k-points, light settings): 61 s (bands at 16 k-points) and 1.8 min (bands at 21 k-points) on 16 vCPUs.", "BoltzTraP2, band interpolation and Boltzmann transport (6 atoms, 6 bands, 309 irreducible k-points): 9 s on 4 vCPUs (AMD EPYC).", "BoltzTraP2, band interpolation and search for valleys (6 atoms, 6 bands, 309 irreducible k-points): 10 s on 4 vCPUs (AMD EPYC).", "Together these used 68 vCPU-minutes."]}}